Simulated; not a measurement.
{"formula": "CaCu2O3", "space_group": "Pmmn", "property": "effective masses", "method": {"name": "r²SCAN without spin–orbit coupling or phonons, as the bare bands' conductivity masses, averaged over each edge's carriers at 300 K", "program": "Our DFT code and BoltzTraP2 26.3.1", "known_error": "We have no test on magnets or on bands as narrow as its electrons', whose masses depend strongly on the functional, and whose real carriers often hop as small polarons."}, "notes": ["A carrier's mass is the harmonic mean over directions.", "The distance to the next band is the least at one k-point, among the states within 0.1 eV of the edge.", "The moments are held in their order, which a real crystal may have lost at 300 K. Another order, even of nearly the same energy, can halve or double a heavy mass.", "The remaining notes are on the crystal's structure and ground state.", "r²SCAN can choose the wrong magnetic order, or give one to a crystal that really has none."], "caution": "Some of these results are doubtful; see the notes after them.", "structure": {"origin_choice": 2, "cell": {"a": 4.046, "b": 10.243, "c": 3.524}, "sites": [["Ca", "2a", 0.25, 0.25, 0.1167], ["Cu", "4e", 0.25, 0.5846, 0.3767], ["O", "2b", 0.25, 0.75, 0.1516], ["O", "4e", 0.25, 0.0844, 0.5912]], "relaxed_in": "r²SCAN", "starting_structure": "a calculated one from the Materials Project"}, "values": {"electron_mass_mₑ": 3.1, "electron_masses_by_direction_mₑ": {"along a": 1.2, "along b": 17, "along c": 28}, "electron_density_of_states_mass_mₑ": 15, "effective_density_of_conduction_states_at_300_K_per_cm3": 1.4e+21, "distance_to_the_next_conduction_band_of_its_spin_eV": 0.0, "hole_mass_mₑ": 1.2, "hole_masses_by_direction_mₑ": {"along a": 0.41, "along b": 11, "along c": 24}, "hole_density_of_states_mass_mₑ": 8.0, "effective_density_of_valence_states_at_300_K_per_cm3": 5.7e+20, "distance_to_the_next_valence_band_of_its_spin_eV": 0.0}, "ground_state": {"method": "r²SCAN", "program": "our DFT code", "energy_above_hull_meV_per_atom": 36, "magnetic_order": "antiferromagnetic"}, "notes_on_the_results": {"notes": ["Two bands of one spin meet at the conduction bottom.", "The gap of these bands, 1.16 eV, is well under HSE06's, 3.28, but HSE06 can overstate the gaps of such compounds, so either may be the nearer.", "The magnetic cell is twice as large as the crystal's primitive cell. That folds the bands, so the next band can be the same one, brought from another wavevector.", "The remaining notes are on the crystal's structure and ground state.", "An estimate puts this formula's other structure higher. It rests on a stored DFT result in VASP's r²SCAN, shifted by a fit to the scale of our DFT code's r²SCAN. Only the shift depends on a structure that a learned potential relaxed.", "Without a U, the gap in r²SCAN of a compound with moments on an open d shell can be several times too narrow."]}, "run_times": {"this_property": ["Our DFT code, r²SCAN single point with band energies, 7 runs (24 atoms, 144 k-points, spin-polarised): from 33 s (bands at 2 k-points) to 2.3 min (bands at 288 k-points) on 16 vCPUs, summing to 11 min.", "BoltzTraP2, band interpolation and Boltzmann transport (24 atoms, 16 bands, 788 irreducible k-points): 40 s on 4 vCPUs (AMD EPYC).", "Together these used 2.9 vCPU-hours."]}}